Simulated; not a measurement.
{"material": "amorphous Hf₂P₂O₉ on GaN", "family": "amorphous insulators on GaN and silicon carbide", "design": {"channel": "GaN", "host": "P", "guest": "Hf", "share": 0.5, "nitrogen": 0}, "what": "one cell of amorphous Hf₂P₂O₉", "formula": "Hf16O72P16", "method": "Quenched from the melt with the learned potential PET-MAD, which also gave the vibrations, and relaxed with its cell in r²SCAN (our DFT code). The gap with vibrations is from one snapshot, so its difference from the gap at rest is noisy. A gap is at Γ. It passes over one filled level for every 20 anions, and up to as many empty ones that are spread over fewer than ten atoms. The optical permittivity is from r²SCAN in VASP.", "check_against_measurements": {"summary": "Barriers for holes were compared with 18 photoemission values from three groups, mostly of simple oxides on GaN. A change of insulator within one group's values was 0.63 eV off, against 1.03 eV for predicting no change, but among the metal oxides alone it was hardly better than predicting no change. Barriers for electrons failed the same check (1.6 eV off, no better than no change), and oxynitrides, the interface's own dipole and the other properties are unchecked.", "properties": {"barrier for holes": {"bar": "missed, with an error in a change of 0.63 eV, where 0.5 was allowed and predicting no change gives 1.03", "least_change_taken_as_resolved": "0.65 eV"}}, "failed": {"barrier for electrons": "an error in a change of 1.63 eV, against a bar of 0.50 and 1.60 for predicting no change"}}, "known_limit": "Against 12 measured cases on GaN and SiC, ten of this method's conduction edges were within about 0.8 eV, as often high as low. MgO's was about 3 eV too low, and that of an oxide of Al and Ti 1.5 eV too high. So a change in the barrier for electrons between insulators was no better than predicting none.", "caveats": ["By our own rule, a cell is partly crystallised if its cations' strongest Bragg peak is over half a perfect crystal's. Glassy ones have 0.15 to 0.4 of it, and some lie between.", "The hybrid's gaps of these glasses can miss those of real films by about 2 eV either way. Silica's is 9.9 eV against a measured 8.9 (Afanas'ev and Stesmans, 2000), and MgO's barriers on GaN are 2.3 eV for holes and 0.1 for electrons, against a measured 1.2 and 2.8 (Supardan and colleagues, 2019)."], "quench_ps": 14.1, "partly_crystallised": false, "density_g_cm3": 4.435, "optical_permittivity_zz": 2.61, "gap_ev": {"r2scan": 5.306, "hse06": 6.484, "dielectric_dependent_pbe0": 8.61, "dielectric_dependent_pbe0_with_vibrations": 8.133}, "cations": {"Hf": {"anions_around": 5.875, "median_bond_angstrom": 2.075}, "P": {"anions_around": 4.0, "median_bond_angstrom": 1.533}}, "largest_force_left_ev_angstrom": 0.052, "structure_from_learned_potential": {"lattice_angstrom": [[11.888, 0.0, 0.0], [0.0, 11.888, 0.0], [0.0, 0.0, 11.888]], "sites_fractional": [["Hf", 0.0605, 0.1604, 0.461], ["O", 0.7039, 0.5702, 0.8763], ["O", 0.2432, 0.839, 0.0589], ["Hf", 0.6743, 0.3496, 0.5766], ["O", 0.1106, 0.0026, 0.4507], ["O", 0.1968, 0.5491, 0.3908], ["O", 0.6725, 0.4681, 0.4573], ["O", 0.0133, 0.3205, 0.5156], ["O", 0.7562, 0.6614, 0.4045], ["O", 0.1401, 0.9044, 0.2165], ["O", 0.8574, 0.9378, 0.5348], ["O", 0.5592, 0.2696, 0.4582], ["O", 0.5503, 0.616, 0.7585], ["O", 0.8181, 0.9795, 0.7331], ["P", 0.5999, 0.1495, 0.457], ["Hf", 0.3139, 0.8055, 0.888], ["O", 0.8515, 0.6187, 0.0196], ["O", 0.5167, 0.4077, 0.9015], ["Hf", 0.1625, 0.3025, 0.8117], ["P", 0.2209, 0.251, 0.2351], ["O", 0.4, 0.9614, 0.8226], ["Hf", 0.5107, 0.5663, 0.932], ["P", 0.6567, 0.5933, 0.4261], ["O", 0.2205, 0.1962, 0.5416], ["O", 0.5877, 0.9595, 0.92], ["O", 0.1948, 0.6767, 0.9227], ["O", 0.465, 0.7462, 0.9583], ["P", 0.5226, 0.6214, 0.2056], ["O", 0.1829, 0.697, 0.2051], ["O", 0.1821, 0.5151, 0.0658], ["O", 0.2738, 0.0019, 0.6071], ["O", 0.3062, 0.1572, 0.2219], ["P", 0.0497, 0.84, 0.7824], ["Hf", 0.6893, 0.8772, 0.7812], ["O", 0.7227, 0.8102, 0.929], ["O", 0.3268, 0.9412, 0.3274], ["O", 0.941, 0.5038, 0.5997], ["O", 0.7345, 0.7151, 0.7207], ["P", 0.2195, 0.6176, 0.4987], ["Hf", 0.0429, 0.5585, 0.7243], ["O", 0.0271, 0.3688, 0.72], ["Hf", 0.4517, 0.293, 0.8036], ["P", 0.6814, 0.6012, 0.7453], ["P", 0.5056, 0.0342, 0.8538], ["O", 0.4371, 0.9456, 0.0938], ["O", 0.3494, 0.729, 0.7499], ["Hf", 0.4541, 0.7083, 0.6189], ["O", 0.516, 0.0611, 0.5017], ["O", 0.3066, 0.3506, 0.7517], ["P", 0.9085, 0.9914, 0.6405], ["P", 0.1743, 0.1902, 0.0107], ["Hf", 0.4515, 0.9775, 0.6292], ["P", 0.2631, 0.1306, 0.6408], ["O", 0.8354, 0.3215, 0.6286], ["O", 0.5267, 0.7483, 0.2003], ["O", 0.015, 0.9228, 0.6832], ["O", 0.5657, 0.5705, 0.0945], ["O", 0.1585, 0.5656, 0.5988], ["O", 0.8686, 0.9462, 0.0884], ["O", 0.3868, 0.1492, 0.6771], ["O", 0.3453, 0.6143, 0.5244], ["O", 0.1477, 0.4853, 0.8594], ["O", 0.4777, 0.1477, 0.9017], ["O", 0.1812, 0.74, 0.477], ["O", 0.1832, 0.1473, 0.7403], ["O", 0.0342, 0.7743, 0.0811], ["O", 0.266, 0.2626, 0.9523], ["P", 0.1442, 0.8018, 0.1392], ["O", 0.5755, 0.0439, 0.7427], ["O", 0.8103, 0.9352, 0.2928], ["O", 0.8269, 0.4116, 0.9593], ["O", 0.0737, 0.2086, 0.9333], ["O", 0.9537, 0.1062, 0.6104], ["O", 0.3908, 0.8451, 0.5394], ["O", 0.9204, 0.1461, 0.3715], ["O", 0.1628, 0.8792, 0.8239], ["O", 0.3993, 0.582, 0.2191], ["O", 0.5858, 0.572, 0.3065], ["O", 0.6622, 0.9752, 0.144], ["O", 0.9557, 0.8409, 0.8685], ["O", 0.0548, 0.7258, 0.7244], ["O", 0.3441, 0.5346, 0.9367], ["Hf", 0.2969, 0.9867, 0.1701], ["P", 0.8326, 0.5296, 0.9286], ["O", 0.9101, 0.5639, 0.8297], ["O", 0.7513, 0.7911, 0.1452], ["O", 0.5701, 0.6434, 0.5094], ["O", 0.2096, 0.0713, 0.0362], ["Hf", 0.5673, 0.851, 0.0651], ["O", 0.142, 0.2497, 0.1259], ["Hf", 0.8746, 0.7883, 0.0125], ["Hf", 0.8041, 0.0494, 0.4141], ["P", 0.9496, 0.3749, 0.6101], ["Hf", 0.2381, 0.9006, 0.4556], ["O", 0.27, 0.3691, 0.2384], ["O", 0.1401, 0.2328, 0.3303], ["O", 0.5556, 0.8437, 0.6784], ["O", 0.7106, 0.505, 0.6719], ["Hf", 0.2425, 0.5394, 0.2283], ["O", 0.65, 0.1017, 0.3484], ["O", 0.5644, 0.3169, 0.6897], ["P", 0.7738, 0.9183, 0.1716], ["P", 0.2175, 0.554, 0.9489], ["O", 0.708, 0.154, 0.535]]}, "structure_after_r2scan": {"lattice_angstrom": [[11.851, -0.372, 0.129], [-0.372, 11.852, 0.206], [0.129, 0.206, 12.022]], "sites_fractional": [["Hf", 0.0649, 0.1578, 0.4602], ["O", 0.6983, 0.5816, 0.8755], ["O", 0.2449, 0.833, 0.0594], ["Hf", 0.6766, 0.3795, 0.5881], ["O", 0.1193, 0.0047, 0.4494], ["O", 0.1978, 0.5457, 0.3953], ["O", 0.6529, 0.4866, 0.4618], ["O", 0.0113, 0.318, 0.5136], ["O", 0.7416, 0.6749, 0.3766], ["O", 0.1399, 0.8979, 0.2119], ["O", 0.8819, 0.9217, 0.5432], ["O", 0.6354, 0.2502, 0.4878], ["O", 0.5476, 0.6233, 0.7578], ["O", 0.8343, 0.9783, 0.7362], ["P", 0.6283, 0.1236, 0.4716], ["Hf", 0.3145, 0.8016, 0.89], ["O", 0.847, 0.6177, 0.014], ["O", 0.5063, 0.4144, 0.9034], ["Hf", 0.1585, 0.2988, 0.8046], ["P", 0.2264, 0.2498, 0.2287], ["O", 0.4012, 0.9645, 0.8259], ["Hf", 0.5044, 0.5705, 0.9359], ["P", 0.6408, 0.6097, 0.4192], ["O", 0.2253, 0.2014, 0.5401], ["O", 0.5897, 0.9725, 0.9182], ["O", 0.1877, 0.6698, 0.9259], ["O", 0.4653, 0.7488, 0.958], ["P", 0.5071, 0.6272, 0.2056], ["O", 0.1636, 0.6876, 0.2029], ["O", 0.1697, 0.504, 0.068], ["O", 0.2739, 0.0067, 0.6078], ["O", 0.3088, 0.1577, 0.2204], ["P", 0.0574, 0.8346, 0.7821], ["Hf", 0.6875, 0.8944, 0.7809], ["O", 0.7211, 0.8234, 0.9259], ["O", 0.3275, 0.94, 0.3252], ["O", 0.9448, 0.4991, 0.5992], ["O", 0.7332, 0.7369, 0.7226], ["P", 0.2211, 0.6174, 0.4986], ["Hf", 0.0422, 0.5538, 0.7266], ["O", 0.0236, 0.3606, 0.717], ["Hf", 0.4407, 0.3001, 0.8063], ["P", 0.6792, 0.6194, 0.7475], ["P", 0.5073, 0.0437, 0.8534], ["O", 0.4397, 0.9497, 0.0923], ["O", 0.3482, 0.7274, 0.7539], ["Hf", 0.4521, 0.718, 0.6212], ["O", 0.507, 0.0739, 0.4979], ["O", 0.3025, 0.3584, 0.7439], ["P", 0.9253, 0.9858, 0.6429], ["P", 0.1844, 0.1872, 0.0056], ["Hf", 0.4499, 0.9879, 0.6337], ["P", 0.2632, 0.1343, 0.6393], ["O", 0.8291, 0.3187, 0.6276], ["O", 0.5206, 0.7544, 0.1983], ["O", 0.0313, 0.9233, 0.6869], ["O", 0.5526, 0.5745, 0.0997], ["O", 0.16, 0.5631, 0.602], ["O", 0.8755, 0.9412, 0.0881], ["O", 0.3856, 0.1572, 0.6797], ["O", 0.3469, 0.622, 0.5231], ["O", 0.1411, 0.4775, 0.8613], ["O", 0.4789, 0.1539, 0.9004], ["O", 0.1826, 0.7375, 0.4736], ["O", 0.18, 0.1461, 0.7368], ["O", 0.0293, 0.7747, 0.0761], ["O", 0.2756, 0.262, 0.9376], ["P", 0.1387, 0.7967, 0.1364], ["O", 0.5765, 0.0593, 0.7418], ["O", 0.8112, 0.91, 0.2885], ["O", 0.7957, 0.4118, 0.9611], ["O", 0.0802, 0.1998, 0.9354], ["O", 0.9715, 0.1042, 0.6129], ["O", 0.388, 0.8541, 0.5463], ["O", 0.9228, 0.1258, 0.3819], ["O", 0.1698, 0.8748, 0.8269], ["O", 0.3792, 0.5921, 0.2118], ["O", 0.5543, 0.5786, 0.3142], ["O", 0.6713, 0.9725, 0.1448], ["O", 0.9586, 0.8299, 0.8639], ["O", 0.0614, 0.7223, 0.7243], ["O", 0.3359, 0.5352, 0.9399], ["Hf", 0.2995, 0.9857, 0.1691], ["P", 0.8204, 0.5294, 0.9272], ["O", 0.9046, 0.5561, 0.8282], ["O", 0.7423, 0.7839, 0.136], ["O", 0.5699, 0.6666, 0.5079], ["O", 0.2186, 0.0703, 0.0347], ["Hf", 0.5667, 0.8584, 0.0618], ["O", 0.1562, 0.2488, 0.1166], ["Hf", 0.8716, 0.7888, 0.008], ["Hf", 0.8109, 0.0111, 0.4146], ["P", 0.9499, 0.3694, 0.6075], ["Hf", 0.2413, 0.9029, 0.4587], ["O", 0.276, 0.371, 0.2343], ["O", 0.1381, 0.2288, 0.3198], ["O", 0.5525, 0.8563, 0.6806], ["O", 0.7174, 0.5302, 0.6737], ["Hf", 0.2253, 0.5354, 0.23], ["O", 0.6704, 0.0925, 0.3564], ["O", 0.5559, 0.3384, 0.6915], ["P", 0.7758, 0.9078, 0.1684], ["P", 0.2084, 0.547, 0.9518], ["O", 0.7091, 0.0613, 0.549]]}, "run_times": ["r²SCAN and HSE06 on the channel's crystal in our DFT code (4 atoms): 11 s on 16 vCPUs (Intel Xeon).", "melt, quench and vibrations of the glass with PET-MAD, 6 runs (104 atoms): 1,494 to 1,848 s each on 4 vCPUs (AMD EPYC).", "r²SCAN relaxation of the glass in our DFT code, 6 runs (104 atoms): 165 to 645 s each on 16 vCPUs (AMD EPYC, Intel Xeon).", "levels of the glass in our DFT code, once with HSE06 and twice with dielectric-dependent PBE0, 6 runs (104 atoms): 415 to 674 s each on 16 vCPUs (AMD EPYC, Intel Xeon).", "melt and quench of the insulator on the channel with PET-MAD, 10 runs (281 atoms): 1,276 to 2,698 s each on 16 vCPUs (AMD EPYC).", "r²SCAN relaxation of the stack in our DFT code, 10 runs (371 atoms): 486 to 1,045 s each on 16 vCPUs (AMD EPYC, Intel Xeon)."]}